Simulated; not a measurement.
{"formula": "Dy3Co11B4", "space_group": "P6/mmm", "property": "phonon-limited electrical resistivity", "method": {"name": "An attempt at harmonic phonons and their coupling to each spin's electrons by linear response in PBEsol, without spin–orbit coupling", "program": "our DFT code", "known_error": "It leaves out magnons and disorder of the spins, and in our tests it gave 0.24 to 0.79 times the measured resistivities of seven magnets that are ordered at 300 K, and Fe's current a polarisation of 21%, against 77% measured in a film (arXiv:2412.20531), but no crystal in those tests has 4f moments."}, "notes": ["It's in PBEsol since we don't run r²SCAN's linear response on magnets.", "The remaining notes are on the crystal's structure and ground state.", "Dy is calculated as trivalent, with its 4f electrons held in the core, so their moment and levels are left out. Its PAW file is pslibrary's, regenerated with an added f projector that was set by agreement with VASP.", "r²SCAN puts the magnetic metals Cr, Fe and Co too low in energy beside many of their compounds, so one that has been made can seem unstable, most of all where that element is among its competing phases.", "r²SCAN can give a metal moments that are too large, or that the real one lacks, and can choose the wrong order."], "caution": "The crystal's structure or ground state is in some doubt; see the notes after the results.", "structure": {"cell": {"a": 5.02, "c": 9.663}, "sites": [["Dy", "1a", 0, 0, 0], ["Dy", "2e", 0, 0, 0.3444], ["Co", "2c", "1/3", "2/3", 0], ["Co", "3g", 0.5, 0, 0.5], ["Co", "6i", 0.5, 0, 0.1998], ["B", "4h", "1/3", "2/3", 0.3519]], "relaxed_in": "r²SCAN", "starting_structure": "a measured one from the Crystallography Open Database"}, "values": {"resistivity_300K_microohm_cm": null}, "ground_state": {"method": "r²SCAN", "program": "our DFT code", "energy_above_hull_meV_per_atom": 36, "magnetic_order_without_4f_moments": "ferromagnetic", "kind_of_order_is_decided_in_this_method": false}, "notes_on_the_results": {"notes": ["No value is given. In PBEsol it has an imaginary harmonic phonon, of 3.6i meV at q = (0.33, 0, 0.5) in the reciprocal axes of the cell that is given. In this magnetic order the crystal may distort, or be held by its atoms' own motion, or the functional may be wrong. A mode this small can also come from too few k-points. In that phonon, Co has 79% of the atoms' mean square displacement and Dy 15%. That displacement is 85% in the plane of a and b and 15% along c. Of the mean square motion between Co and its nearest neighbours (Co and B), 4% is along the bonds and the rest across them. The run stops at the first phonon past about 2.5i meV, so any that it hadn't reached may be more strongly imaginary. For the linear response, the crystal was first relaxed again in PBEsol, where its volume is 3.1% smaller. The moments within its atoms' spheres are 40% below the ground state's, and its net moment is 6.81 μB per formula unit, against the ground state's 10.36.", "The remaining notes are on the crystal's structure and ground state.", "The magnetic order is undecided, since the lowest states are too close to rank with confidence."]}, "run_times": {"this_property": ["Our DFT code, PBEsol single point, 2 runs (18 atoms, spin-polarised): 38 s (75 k-points) and 5.0 min (500 k-points) on 4 vCPUs (Intel Xeon).", "Our DFT code, PBEsol relaxation (18 atoms, 256 k-points, spin-polarised, 6 steps): 2.0 min on 16 vCPUs (Intel Xeon).", "Our DFT code, PBEsol DFPT electron–phonon coupling with its ground state and Boltzmann resistivity, stopped early after an imaginary phonon (18 atoms, 144 k-points, 18-point q-mesh, spin-polarised): 66 min on 60 vCPUs (Intel Xeon).", "Together these used 67 vCPU-hours."]}}